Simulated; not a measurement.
{"formula": "La6Ge2VS14", "space_group": "P3", "property": "relaxed structure and formation energy", "method": {"name": "r²SCAN", "program": "dft", "known_error": "On compounds other than oxides and halides in our tests, it missed measured formation enthalpies by 0.06 eV per atom and volumes by 1.6% on average. Its competing phases and elements may have used any of our builds. Put on one zero, their energies agreed within 0.13 meV per atom in nine of ten, but about one magnetic run in fifty ended in another state."}, "notes": ["A learned potential took the relaxation's first steps, and DFT finished it. No distortion of lower symmetry was looked for, except any that an order of spins or orbitals brings, so the crystal may be unstable against one.", "The hull is built from a list of measured and predicted phases of these elements, in the same method. Most of those were relaxed by a learned potential and then loosely by DFT, which in a few left the potential's cell as it was.", "In our tests the cohesive energies of 22 transition metals missed by 0.4 eV per atom on average, and a compound carries its elements' errors in proportion.", "A label such as La1 counts that element's sites, in the structure's order.", "Our list of phases has no other structure of this formula, so none was compared.", "Its gap is called direct or indirect in the zone of the magnetic cell, which is twice as large as the crystal's primitive cell and folds its bands.", "r²SCAN can choose the wrong magnetic order, or give one to a crystal that really has none."], "caution": "Some of these results are doubtful; see the notes after them.", "values": {"formation_energy_eV_per_atom": -1.929, "energy_above_hull_meV_per_atom": 0, "cohesive_energy_eV_per_atom": 5.29, "band_gap_eV": 1.26, "gap_is_direct": false, "least_direct_gap_eV": 1.28, "density_g_per_cm3": 4.51, "volume_Å3_per_atom": 23.67, "magnetic_order": "antiferromagnetic", "kind_of_order_is_decided_in_this_method": true, "net_moment_μB_per_formula_unit": 0.0, "dimensions_of_bonding": 3, "is_polar": true, "nearest_neighbours_Å": {"Ge–S": 2.18, "V–S": 2.57, "La–S": 2.85}, "neighbours": {"La1 and La2": "8 S at 2.85 to 3.28 Å", "Ge1 and Ge2": "4 S at 2.18 to 2.23 Å [GeS₄ tetrahedron, angles 106 to 113°]", "V": "6 S (3 at 2.57 and 3 at 2.58 Å) [VS₆ octahedron, angles 85 to 95°]", "S1, S2, S3 and S4": "1 Ge at 2.18 to 2.23 Å and 3 La at 2.94 to 3.11 Å", "S5 and S6": "1 V at 2.57 to 2.58 Å and 4 La at 2.85 to 3.28 Å"}, "shortest_distances_of_other_pairs_Å": {"La–V": 3.53, "La–Ge": 3.74}, "lowest_mixture_of_other_formulas": [{"formula": "La2GeS5", "space_group": "P2_1/c", "share_of_atoms": 0.638, "formation_energy_eV_per_atom": -1.771, "structure_is_from": "the Materials Project"}, {"formula": "La2S3", "space_group": "Pnma", "share_of_atoms": 0.254, "formation_energy_eV_per_atom": -2.517, "structure_is_from": "the Materials Project"}, {"formula": "V3S4", "space_group": "C2/m", "share_of_atoms": 0.101, "formation_energy_eV_per_atom": -1.304, "structure_is_from": "the Materials Project"}, {"formula": "Ge", "share_of_atoms": 0.007}], "energy_above_that_mixture_meV_per_atom": -29}, "structure": {"cell": {"a": 10.37, "c": 5.846}, "sites": [["La", "3d", 0.0219, 0.4592, 0], ["La", "3d", 0.3102, 0.2082, 0.5031], ["Ge", "1a", 0, 0, 0.9219], ["Ge", "1b", "1/3", "2/3", 0.4142], ["V", "1c", "2/3", "1/3", 0.2688], ["S", "1a", 0, 0, 0.2942], ["S", "1b", "1/3", "2/3", 0.7869], ["S", "3d", 0.0789, 0.2251, 0.7738], ["S", "3d", 0.1887, 0.7475, 0.2675], ["S", "3d", 0.4269, 0.2474, 0.0332], ["S", "3d", 0.5096, 0.0936, 0.5003]], "relaxed_in": "r²SCAN", "before_relaxation": {"source": "a guess, made by putting other elements into another crystal's structure, and relaxing or resizing it with learned potentials", "space_group": "P3", "cell": {"a": 10.383, "c": 5.839}, "sites": [["La", "3d", 0.0216, 0.4573, 0], ["La", "3d", 0.3106, 0.2097, 0.5025], ["Ge", "1a", 0, 0, 0.9206], ["Ge", "1b", "1/3", "2/3", 0.414], ["V", "1c", "2/3", "1/3", 0.2669], ["S", "1a", 0, 0, 0.2932], ["S", "1b", "1/3", "2/3", 0.7871], ["S", "3d", 0.0778, 0.2246, 0.772], ["S", "3d", 0.1879, 0.7461, 0.2664], ["S", "3d", 0.4269, 0.2487, 0.0309], ["S", "3d", 0.509, 0.0936, 0.4995]]}}, "notes_on_the_results": {"notes": ["Through its 8 S, each La shares faces with 2 La and 1 V, edges with 4 La and 1 Ge, and corners with 6 La, 2 Ge and 1 V. Through its 4 S, each Ge shares edges with 3 La, and corners with 6 La. Through its 6 S, V shares faces with 6 La, and corners with 6 La.", "The formation energy is relative to double hcp La, diamond Ge, bcc V and orthorhombic S₈.", "The relaxed crystal is itself among the listed phases, one built by analogy with a form of Ho₆MnGe₂S₁₄.", "Without a U, the gap in r²SCAN of a compound with moments on an open d shell can be several times too narrow."]}, "run_times": {"relaxation_and_ground_state": ["The learned potential PET-OMat, first guess at the structure, which DFT may not use (23 atoms): 9 s on 4 vCPUs (Intel Xeon).", "r²SCAN single point, 3 runs (23 atoms): from 14 s (16 k-points, light settings) to 39 s (24 k-points, spin-polarised) on 4 vCPUs (AMD EPYC), summing to 76 s.", "r²SCAN single point, 6 runs (spin-polarised): from 9 s (46 atoms, 2×2×2 k-mesh, light settings) to 3.4 min (46 atoms, 64 k-points) on 16 vCPUs (AMD EPYC), summing to 5.0 min.", "r²SCAN relaxation (23 atoms, 24 k-points, spin-polarised, 6 steps): 28 s on 16 vCPUs (AMD EPYC).", "r²SCAN single point with band energies, 2 runs (46 atoms, 64 k-points, spin-polarised): 4.5 min (bands at 49 k-points) and 4.6 min (bands at 48 k-points) on 16 vCPUs (AMD EPYC).", "Together these used 4.0 vCPU-hours."]}}